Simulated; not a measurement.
{"formula": "SrGa2O4", "space_group": "P2_1/c", "property": "the electronic and static permittivities, Born charges and optical vibrations at Γ", "method": {"name": "the dielectric response, starting from the crystal as relaxed in PBE0", "program": "our DFT code", "run_in": "PBE0", "by_quantity": ["birefringence: PBE0, of the electrons alone, at long wavelengths; in size", "refractive index: PBE0, of the electrons alone, at long wavelengths"], "in_general": "Perturbation theory gives the electronic permittivity and, except in most magnets, the Born charges. Where it can't take the ground state's functional, another stands in. Harmonic vibrations give the ions' part. Against measurements, r²SCAN's electronic permittivity was typically 5% off (HSE06's 2%), at worst 31% high or 66% low, and the top frequency 3%. Across 120 crystals, r²SCAN's static permittivity was typically 4% off below 20, and 21% above. Our DFT code gives the electrons' response and force constants. A repeat uses VASP. Our own scripts take slopes where runs give only forces or Berry phases, impose symmetry and sum rules, find the modes, and apply Gonze and Lee's formulas.", "caveats": ["Our DFT code calculated the response to a field and the vibrations at Γ by perturbation theory in PBE0, for the relaxed crystal. The force constants come from a coarser k-mesh than usual, and are corrected by the change that r²SCAN shows between the two. The field's k-mesh was a little too coarse. So the response is corrected by two thirds of the change that r²SCAN shows from that mesh to a converged one, since HSE06's electronic permittivity changed by about that share in our tests.", "Those differ slightly, which adds to the error of any difference between the runs, and can by itself fail a check."]}, "values": {"electronic_permittivity": 3.02, "static_permittivity": 10.1, "refractive_index": 1.737, "birefringence": 0.039, "lowest_optical_vibration_at_Γ_in_cm⁻¹": 50, "highest_vibration_at_Γ_without_the_longitudinal_shift_in_cm⁻¹": 781, "highest_vibration_at_Γ_with_the_longitudinal_shift_in_cm⁻¹": 794}, "structure": {"cell": {"a": 8.404, "b": 9.015, "c": 10.714, "beta": 94.12}, "sites": [["Sr", "4e", 0.0018, 0.2136, 0.3696], ["Sr", "4e", 0.4653, 0.7399, 0.1486], ["Ga", "4e", 0.1784, 0.0575, 0.1396], ["Ga", "4e", 0.2202, 0.5636, 0.3693], ["Ga", "4e", 0.2947, 0.107, 0.6195], ["Ga", "4e", 0.3046, 0.5951, 0.8894], ["O", "4e", 0.0201, 0.0101, 0.8222], ["O", "4e", 0.154, 0.2443, 0.0742], ["O", "4e", 0.2184, 0.5655, 0.0411], ["O", "4e", 0.2286, 0.748, 0.2926], ["O", "4e", 0.2608, 0.5831, 0.5388], ["O", "4e", 0.2834, 0.0778, 0.2975], ["O", "4e", 0.348, 0.0615, 0.7855], ["O", "4e", 0.4902, 0.1593, 0.5665]], "relaxed_in": "PBE0", "starting_structure": "a calculated one from the Materials Project"}, "notes_on_the_results": {"notes": ["Our DFT code calculated the response to a field and the vibrations at Γ by perturbation theory in PBE0, for the relaxed crystal. The force constants come from a coarser k-mesh than usual, and are corrected by the change that r²SCAN shows between the two. The field's k-mesh was a little too coarse. So the response is corrected by two thirds of the change that r²SCAN shows from that mesh to a converged one, since HSE06's electronic permittivity changed by about that share in our tests. Uncorrected, its mean is 3.00.", "Electronic permittivity ε∞, with the ions held: 3.03 along b, and from 2.94 to 3.08 in the plane of a and c, with a mean of 3.02. Well below the gap and above the vibrations, the mean gives a refractive index of 1.737, and the birefringence is 0.039.", "Born charges in e, as means over directions, with their range over an element's sites: Sr +2.48 to +2.49, Ga +2.67 to +2.70, O −1.99 to −1.93.", "Static permittivity, with the ions free and the cell held: 10.3 along b, and from 8.47 to 11.4 in the plane of a and c, with a mean of 10.1. Of the 7.05 that the ions add to the mean, 0.69 comes from the vibration at 80 cm⁻¹ (kinetic energy 62% Sr, 22% O and 16% Ga). The lowest vibration that adds 0.1 or more is at 68 cm⁻¹ (62% Sr, 23% O and 16% Ga), and adds 0.21. The polar vibrations' mean frequency, weighted by what each adds and taken over inverse squares, is 132 cm⁻¹.", "Optical vibrations at Γ, without the longitudinal shift, run from 50 to 781 cm⁻¹, and number 165. The lowest one's kinetic energy is 44% Sr, 29% Ga and 27% O, and the highest one's 94% O. With the field that a long polar wave brings, the highest frequency in any direction is 794 cm⁻¹."]}, "run_times": {"this_calculation": ["Our DFT code, PBE0 DFPT Γ-point phonons with their ground state (56 atoms, 6 k-points): 3.9 h on 32 vCPUs (Intel Xeon).", "Our DFT code, r²SCAN DFPT Γ-point phonons with their ground state, 2 runs (56 atoms): 2.3 min (6 k-points) and 3.7 min (12 k-points) on 16 vCPUs (AMD EPYC).", "Our DFT code, PBE0 single point (56 atoms, 4 k-points): 70 s on 16 vCPUs (AMD EPYC).", "Our DFT code, PBE0 DFPT permittivity and Born charges with their ground state (56 atoms, 4 k-points): 9.3 min on 32 vCPUs (AMD EPYC).", "Our DFT code, r²SCAN DFPT permittivity and Born charges with their ground state (56 atoms, 4 k-points): 4.6 min on 16 vCPUs (Intel Xeon).", "Our DFT code, r²SCAN DFPT permittivity and Born charges with their ground state (56 atoms, 12 k-points, further k-points of its own for the field's response): 64 s on 16 vCPUs (AMD EPYC).", "Together these used 134 vCPU-hours."]}}